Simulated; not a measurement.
{"formula": "Ni3Ir", "space_group": "Imm2", "property": "relaxed structure and formation energy", "method": {"name": "r²SCAN", "program": "dft", "known_error": "On magnetic metals in our tests, it missed measured formation enthalpies by 0.08 eV per atom and volumes by 2% on average. Its competing phases and elements may have used any of our builds. Put on one zero, their energies agreed within 0.13 meV per atom in nine of ten, but about one magnetic run in fifty ended in another state."}, "notes": ["A learned potential took the relaxation's first steps, and DFT finished it. No distortion of lower symmetry was looked for, except any that an order of spins or orbitals brings, so the crystal may be unstable against one.", "The values with spin–orbit coupling rest on a further run, with no atom moved and the spins started along c. All the others leave it out.", "The hull is built from a list of measured and predicted phases of these elements, in the same method. Most of those were relaxed by a learned potential and then loosely by DFT, which in a few left the potential's cell as it was.", "In our tests the cohesive energies of 22 transition metals missed by 0.4 eV per atom on average, and a compound carries its elements' errors in proportion.", "The states at the Fermi level are averaged over about 0.1 eV.", "A label such as Ni1 counts that element's sites, in the structure's order.", "The formation energy is relative to ferromagnetic fcc Ni and fcc Ir.", "r²SCAN can give a metal moments that are too large, or that the real one lacks, and can choose the wrong order."], "structure": {"cell": {"a": 2.59, "b": 8.237, "c": 4.368}, "sites": [["Ni", "2a", 0, 0, 0], ["Ni", "4d", 0, 0.2517, 0.3409], ["Ir", "2b", 0, 0.5, 0.9973]], "relaxed_in": "r²SCAN", "before_relaxation": {"source": "a calculated one from the Alexandria database", "space_group": "Imm2", "cell": {"a": 2.616, "b": 8.321, "c": 4.418}, "sites": [["Ni", "2a", 0, 0, 0], ["Ni", "4d", 0, 0.251, 0.3404], ["Ir", "2b", 0, 0.5, 0.9976]]}}, "values": {"formation_energy_eV_per_atom": 0.038, "energy_above_hull_meV_per_atom": 48, "cohesive_energy_eV_per_atom": 5.23, "band_gap_eV": 0.0, "states_at_fermi_level_per_eV_per_atom": 1.31, "unenhanced_sommerfeld_coefficient_mJ_per_K2_per_mol_of_atoms": 3.08, "density_g_per_cm3": 13.13, "volume_Å3_per_atom": 11.65, "magnetic_order": "ferromagnetic", "kind_of_order_is_decided_in_this_method": true, "net_moment_μB_per_formula_unit": 2.6, "formation_energy_with_spin_orbit_eV_per_atom": 0.028, "band_gap_with_spin_orbit_eV": 0.0, "states_at_fermi_level_with_spin_orbit_per_eV_per_atom": 1.34, "dimensions_of_bonding": 3, "is_polar": true, "nearest_neighbours_Å": {"Ni–Ni": 2.52, "Ni–Ir": 2.53}, "neighbours": {"Ni1": "8 Ni (4 at 2.52, 2 at 2.55 and 2 at 2.59 Å) and 4 Ir (2 at 2.53 and 2 at 2.55 Å) [anticuboctahedron]", "Ni2": "9 Ni at 2.52 to 2.59 Å and 3 Ir at 2.54 Å [anticuboctahedron]", "Ir": "10 Ni (2 at 2.53, 6 at 2.54 and 2 at 2.55 Å) and 2 Ir at 2.59 Å [anticuboctahedron]"}, "lowest_mixture_of_other_formulas": [{"formula": "NiIr", "space_group": "I4_1/amd", "share_of_atoms": 0.5, "formation_energy_eV_per_atom": -0.021, "structure_is_from": "Alexandria"}, {"formula": "Ni", "share_of_atoms": 0.5}], "energy_above_that_mixture_meV_per_atom": 48}, "notes_on_the_results": {"notes": ["Another structure of this formula, one from Alexandria in space group Pnma, lies 34 meV per atom below the crystal. That structure has a formation energy of 0.004 eV per atom and 11.7 Å³ per atom, and is listed with 16 atoms in its primitive cell. On its own mesh of k-points, that structure's gap is zero in r²SCAN."]}, "run_times": {"relaxation_and_ground_state": ["The learned potential PET-OMat, first guess at the structure, which DFT may not use (4 atoms): 9 s on 4 vCPUs (AMD EPYC).", "r²SCAN single point, 15 runs: from 11 s (4 atoms, 784 k-points, light settings) to 52 s (8 atoms, 384 k-points, spin-polarised, light settings) on 4 vCPUs (Intel Xeon), summing to 6.8 min.", "r²SCAN single point, 2 runs (8 atoms, spin-polarised): 20 s (896 k-points) and 22 s (10×10×10 k-mesh) on 16 vCPUs (AMD EPYC).", "r²SCAN relaxation, 6 runs (spin-polarised): from 13 s (4 atoms, 960 k-points, 5 steps) to 45 s (8 atoms, 10×10×10 k-mesh, 4 steps) on 16 vCPUs, summing to 2.7 min.", "r²SCAN single point with band energies (4 atoms, 5,184 k-points, bands at 766 k-points, spin-polarised): 31 s on 16 vCPUs (AMD EPYC).", "r²SCAN single point with density of states (4 atoms, 3,072 k-points, spin-polarised): 18 s on 16 vCPUs (AMD EPYC).", "r²SCAN+SOC single point with density of states (4 atoms, 3,072 k-points): 44 s on 16 vCPUs (AMD EPYC).", "Together these used 1.8 vCPU-hours."]}}